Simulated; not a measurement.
{"film": "amorphous In–Ga–Zn oxide (In:Ga:Zn = 3:1:1)", "defect": "an oxygen vacancy", "method": "Plane-wave PAW DFT in VASP 6.6.1, with the potentials In_d, Ga_d_GW, Zn, O and H, at 450 eV, in a periodic amorphous cell of about 72 metal atoms, made self-consistent at the one k-point (¼, ¼, ¼). Each run begins with a rough one in PBEsol, which in a charged cell gives a BRMIX warning, as it starts from neutral atoms. Every run is a single point at a structure that r²SCAN relaxed in our DFT code, in a cell that a learned potential had quenched. A defect's structure is a minimum from a search about one site. It needn't be the lowest there, nor its charge the stable one. The cell has one defect for about 100 O, and a uniform background cancels any charge. Its O are matched to the perfect film's by the least movement, which also names any vacant site, and a distance from the defect is from the nearest of that site and its H. r²SCAN and LAK are meta-GGAs, and HSE06 is a screened hybrid. A hyperfine coupling, as ESR or ENDOR sees it, is between the cell's one unpaired electron and a nucleus, with the atoms at rest, scalar relativity and no spin–orbit coupling. It has an isotropic (Fermi contact) part and a dipolar one, and its principal values include both. The core's polarisation is included for O, and left out for the metals. The nuclear g-factors are 5.586 for ¹H, −0.758 for ¹⁷O, 1.231 for ¹¹⁵In, 1.344 for ⁶⁹Ga and 0.350 for ⁶⁷Zn, from PySCF's table. An atom's spin is that within its own sphere, so the atoms' spins add up to less than one, and H's small sphere holds only about 37% of a neutral H atom's. The spread is the share of the atoms over which the spin lies, by the participation ratio of their spins' sizes. The pattern's standard deviation is that in field of all the ESR lines together, resolved splittings included, from the couplings of all the cell's In, Ga and H, taken as those isotopes, over all directions, at a g of 2 and in a much greater field. It isn't one line's width, and where one nucleus gives most of it, ESR may see separate lines. In, Ga and Zn count as bonded to O within 2.65, 2.35 and 2.5 Å, and to H within 2.45, 2.2 and 2.25, and H to O within 1.3.", "film's_making": "The film is modelled by 8 cubic, periodic and stoichiometric cells of 168 atoms, with no surface and no hydrogen of their own. A learned potential cooled each from a melt, at 10 K/ps from 1,900 to 700 K, at no pressure. r²SCAN relaxed the cells to zero pressure, though a cube keeps a shear stress of about 1 GPa, and aged them: it put a vacancy (neutral, and +2) or a proton at each O, or a hydride beside each metal atom, relaxed, undid that and relaxed again, and kept any form that was over 0.04 eV lower with no O–O or metal–metal bond. A wider search can still find lower ones. A sputtered or ALD film isn't made so, and its structure may differ.", "known_errors": "Such a form is almost never the stable one, and many sites have none. Of about 2,100, 99% lay over the mean of the two neighbouring charges in HSE06, and a neutral H atom by 1.7 to 3.2 eV. In eight small radicals in r²SCAN, each element's largest principal values were on average within 3% of those of PySCF with all electrons. In another, whose spin lies in a p orbital of O, r²SCAN's isotropic part there was 50% too large, and HSE06's 4%. At a Zn with spin in its d shell, the core's term that is left out can exceed the isotropic coupling. In six defects' cells in r²SCAN, four k-points moved the largest isotropic coupling by at most 3%, though in three the gap closed, so a larger cell, which wasn't tried, might not hold the electron so. LAK's and HSE06's values are at r²SCAN's structure, and would differ at their own. No second code has repeated a film.", "lab_check": "Against the largest principal values at ten nuclei, of interstitial Zn in ZnSe, H in CaF₂, muonium in MgO and the radicals ZnH, GaO and InO, HSE06's median miss was 5%, with eight within 30%, which passes our bars of 15% and three quarters. r²SCAN's was 5%, and LAK's 6%. But the only Ga and In among them, in GaO and InO, were 46 and 68% too small in HSE06, 30 and 44% in r²SCAN, and 10 and 12% in LAK. We found no measured coupling of a vacancy, or in a film.", "series": "Hyperfine couplings: oxygen vacancies in amorphous In–Ga–Zn oxide (In:Ga:Zn = 3:1:1)", "cell": {"name": "cell 3, site 154", "atoms_with_no_defect": "In42 Ga14 Zn14 O98", "side_Å": 13.0, "film's_density_g/cm³": 6.27}, "charge": "+1", "metals_about_the_vacant_site_in_the_perfect_film": "In4", "atoms_within_4_Å_of_the_defect_or_described_below,_by_their_numbers_in_this_cell,_xyz_in_Å": "the vacant site: 0.00 0.00 0.00; In 31: 0.89 -1.84 -0.54; In 28: 0.80 0.01 2.02; In 24: 1.68 1.45 -1.24; O 120: 1.94 1.44 0.83; O 160: -0.13 1.15 -2.29; O 163: -0.91 -1.46 -1.91; In 34: -2.07 0.28 -1.55; O 75: 1.86 -0.72 -2.08; O 95: -2.89 0.91 0.26; O 108: -0.46 1.57 2.75; O 93: -0.42 -3.31 0.06; O 106: -1.27 -1.59 2.72; O 147: -0.61 3.36 0.08; O 119: 1.68 -2.02 2.27; In 26: 0.29 -0.62 -3.54; O 126: -3.16 -2.19 -0.05; In 13: 3.12 3.00 1.73; In 6: 0.06 -5.29 0.53", "about_this_form": ["This form is a minimum in r²SCAN, but not in HSE06. Relaxing it in HSE06 in our DFT code led to another structure, with a move of 0.7 Å and a formation energy about 0.2 eV lower. All values here, HSE06's included, are at r²SCAN's structure."], "electrons": "one more than O²⁻, OH⁻, H⁻ and H₂ need", "spin's_spread": {"r²SCAN": 0.058, "LAK": 0.055, "HSE06": 0.049}, "atom_with_the_most_spin_in_its_sphere": {"r²SCAN": "In 31", "LAK": "In 31", "HSE06": "In 31"}, "nuclei,_which_are_any_H_and_the_atoms_with_the_most_spin_or_contact_density": [{"nucleus": "¹¹⁵In of atom 31", "neighbours": "O at 2.05, 2.14, 2.19 and 2.30 Å; nearest metal Zn at 3.01 Å", "from_the_defect_Å": 2.12, "in_the_perfect_film": "O at 2.06, 2.12, 2.14, 2.27, 2.33 and 2.40 Å; nearest metal Zn at 3.00 Å", "moved_from_there_Å": 0.06, "spin_in_s,_p_and_d": {"r²SCAN": "0.067 0.065 0.010", "LAK": "0.071 0.074 0.008", "HSE06": "0.079 0.066 0.011"}, "isotropic_coupling_MHz": {"r²SCAN": 2040, "LAK": 2077, "HSE06": 2183}, "principal_values_MHz": {"r²SCAN": [1968, 1972, 2180], "LAK": [1998, 2000, 2232], "HSE06": [2106, 2108, 2335]}}, {"nucleus": "¹⁷O of atom 119", "neighbours_(and_how_many_O_each_metal_has)": "Zn at 2.01 Å (4 O), In at 2.15 Å (5 O), Zn at 2.22 Å (4 O), In at 2.22 Å (4 O)", "from_the_defect_Å": 3.47, "in_the_perfect_film": "Zn at 2.03 Å (4 O), In at 2.16 Å (5 O), In at 2.25 Å (5 O), In at 2.27 Å (6 O)", "moved_from_there_Å": 0.7, "spin_in_s,_p_and_d": {"r²SCAN": "0.009 0.093 0.000", "LAK": "0.009 0.095 0.000", "HSE06": "0.010 0.092 0.000"}, "isotropic_coupling_MHz": {"r²SCAN": -78, "LAK": -82, "HSE06": -83}, "principal_values_MHz": {"r²SCAN": [-60, -60, -113], "LAK": [-65, -65, -115], "HSE06": [-64, -65, -119]}}, {"nucleus": "¹¹⁵In of atom 28", "neighbours": "O at 2.14, 2.16, 2.18 and 2.22 Å; nearest metal Zn at 2.96 Å", "from_the_defect_Å": 2.17, "in_the_perfect_film": "O at 2.09, 2.13, 2.16, 2.20 and 2.25 Å; nearest metal Zn at 2.94 Å", "moved_from_there_Å": 0.22, "spin_in_s,_p_and_d": {"r²SCAN": "0.050 0.036 0.008", "LAK": "0.052 0.039 0.007", "HSE06": "0.058 0.036 0.009"}, "isotropic_coupling_MHz": {"r²SCAN": 1501, "LAK": 1409, "HSE06": 1619}, "principal_values_MHz": {"r²SCAN": [1455, 1458, 1589], "LAK": [1359, 1361, 1507], "HSE06": [1571, 1572, 1715]}}, {"nucleus": "¹⁷O of atom 75", "neighbours_(and_how_many_O_each_metal_has)": "Zn at 2.09 Å (4 O), In at 2.14 Å (4 O), In at 2.15 Å (6 O), In at 2.33 Å (5 O)", "from_the_defect_Å": 2.88, "in_the_perfect_film": "Zn at 2.01 Å (4 O), In at 2.12 Å (6 O), In at 2.14 Å (6 O), In at 2.47 Å (6 O)", "moved_from_there_Å": 0.14, "spin_in_s,_p_and_d": {"r²SCAN": "0.004 0.058 0.000", "LAK": "0.004 0.060 0.000", "HSE06": "0.004 0.059 0.000"}, "isotropic_coupling_MHz": {"r²SCAN": -35.1, "LAK": -37.4, "HSE06": -35.7}, "principal_values_MHz": {"r²SCAN": [-23.8, -24.1, -57.4], "LAK": [-26.6, -26.9, -58.8], "HSE06": [-24.0, -24.3, -58.9]}}, {"nucleus": "¹¹⁵In of atom 13", "neighbours": "O at 2.05, 2.10, 2.15, 2.22 and 2.22 Å; nearest metal Ga at 3.15 Å", "from_the_defect_Å": 4.66, "in_the_perfect_film": "O at 2.07, 2.08, 2.11, 2.21 and 2.22 Å; nearest metal Ga at 3.13 Å", "moved_from_there_Å": 0.15, "spin_in_s,_p_and_d": {"r²SCAN": "0.004 0.005 0.001", "LAK": "0.004 0.005 0.001", "HSE06": "0.005 0.005 0.001"}, "isotropic_coupling_MHz": {"r²SCAN": 129, "LAK": 117, "HSE06": 119}, "principal_values_MHz": {"r²SCAN": [123, 124, 140], "LAK": [111, 111, 128], "HSE06": [114, 114, 131]}}, {"nucleus": "¹¹⁵In of atom 6", "neighbours": "O at 2.09, 2.13, 2.17, 2.18, 2.21 and 2.55 Å; nearest metal In at 3.13 Å", "from_the_defect_Å": 5.32, "in_the_perfect_film": "O at 2.06, 2.11, 2.12, 2.19 and 2.20 Å; nearest metal In at 3.12 Å", "moved_from_there_Å": 0.13, "spin_in_s,_p_and_d": {"r²SCAN": "0.002 0.001 0.000", "LAK": "0.002 0.001 0.000", "HSE06": "0.002 0.001 0.000"}, "isotropic_coupling_MHz": {"r²SCAN": 56.3, "LAK": 46.4, "HSE06": 52.7}, "principal_values_MHz": {"r²SCAN": [54.8, 54.9, 59.1], "LAK": [44.8, 45.0, 49.4], "HSE06": [51.1, 51.3, 55.6]}}], "ESR_pattern's_standard_deviation_mT": {"whole": {"r²SCAN": 260.7, "LAK": 258.2, "HSE06": 279.6}, "without_the_nucleus_that_adds_most": {"r²SCAN": 155.1, "LAK": 145.5, "HSE06": 167.0}}, "run_times": ["r²SCAN single point with spin, and hyperfine couplings, in VASP (167 atoms): 1,494 s on 16 vCPUs (Intel Xeon).", "LAK single point with spin, and hyperfine couplings, in VASP (167 atoms): 2,053 s on 16 vCPUs (Intel Xeon).", "HSE06 single point with spin, and hyperfine couplings, in VASP (167 atoms): 3,405 s on 32 vCPUs (Intel Xeon)."]}